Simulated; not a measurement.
{"formula": "Rb2CrF5", "space_group": "Pnma", "property": "electric field gradients and quadrupole couplings", "method": {"name": "r²SCAN+U (U = 1 eV on Cr)", "program": "dft", "known_error": "In our tests on 74 crystals, none a known magnet or with a U, 83 quadrupole couplings lay typically 10% from the measured ones, but small ones can be far off, and in four salts with nearly degenerate d orbitals Fe's Mössbauer splittings were mostly 1.6 to 3 times too large."}, "notes": ["The gradients are for atoms at rest. Vzz is the tensor's principal value of largest size. A coupling is the size of eQVzz/h, for the isotope's tabulated quadrupole moment Q (Stone, IAEA, INDC(NDS)-0833, 2021). A site's number counts its element's sites in the structure's order.", "The gradients are those of the magnetic state, whose order, uneven filling of the orbitals or slight distortion can give a site a gradient or an asymmetry that the structure's symmetry forbids. Where it makes a site's atoms differ, the largest is given. An NQR line leaves out the hyperfine field of that order, which would split it.", "The remaining notes are on the crystal's structure and ground state.", "In our tests on five chlorides and bromides, the gap in r²SCAN with a U was up to 1.5 eV too narrow. We have tested no fluoride, whose gap may be several eV too narrow.", "r²SCAN+U can choose the wrong magnetic order, or give one to a crystal that really has none."], "values": {"sites": {"Rb1": {"Vzz_1e21_V_per_m2": 3.05, "asymmetry": 0.21, "Vzz_axis": "at 40° to its shortest bond (to F)", "isotope": "87Rb", "quadrupole_coupling_size_MHz": 9.85, "highest_NQR_line_MHz": 4.96}, "Rb2": {"Vzz_1e21_V_per_m2": -2.4, "asymmetry": 0.57, "Vzz_axis": "at 45° to its shortest bond (to F)", "isotope": "87Rb", "quadrupole_coupling_size_MHz": 7.76, "highest_NQR_line_MHz": 4.09}, "Cr": {"Vzz_1e21_V_per_m2": -3.08, "asymmetry": 0.09, "isotope": "53Cr", "quadrupole_coupling_size_MHz": 11.2, "highest_NQR_line_MHz": 5.6}, "F1": {"Vzz_1e21_V_per_m2": 11.6, "asymmetry": 0.04}, "F2": {"Vzz_1e21_V_per_m2": 7.41, "asymmetry": 0.0}, "F3": {"Vzz_1e21_V_per_m2": 7.62, "asymmetry": 0.01}, "F4": {"Vzz_1e21_V_per_m2": 9.05, "asymmetry": 0.14}}}, "structure": {"cell": {"a": 7.483, "b": 5.75, "c": 11.996}, "sites": [["Rb", "4c", 0.0103, 0.25, 0.2243], ["Rb", "4c", 0.352, 0.25, 0.9162], ["Cr", "4c", 0.3424, 0.25, 0.5618], ["F", "4a", 0, 0, 0], ["F", "4c", 0.2126, 0.25, 0.4235], ["F", "4c", 0.4863, 0.25, 0.6905], ["F", "8d", 0.1955, 0.0137, 0.6181]], "relaxed_in": "r²SCAN+U (U = 1 eV on Cr)", "starting_structure": "a measured one from the Crystallography Open Database"}, "ground_state": {"method": "r²SCAN+U", "program": "dft", "energy_above_hull_meV_per_atom": 0, "magnetic_order": "antiferromagnetic"}, "run_times": {"this_property": ["r²SCAN+U single point with electric field gradients (32 atoms, 80 k-points, spin-polarised): 1.7 min on 16 vCPUs (AMD EPYC)."]}}